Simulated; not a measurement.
{"formula": "LaPt4In4", "space_group": "P6_3/mmc", "property": "relaxed structure and formation energy", "method": {"name": "r²SCAN", "program": "our DFT code", "known_error": "On alloys and other crystals with few anions or none in our tests, it missed measured formation enthalpies by 0.05 eV per atom and volumes by 1.5% on average. Its competing phases and elements may have used any of our builds. Put on one zero, their energies agreed within 0.13 meV per atom in nine of ten, but about one magnetic run in fifty ended in another state."}, "notes": ["A learned potential took the relaxation's first steps, and DFT finished it. No distortion of lower symmetry was looked for, except any that an order of spins or orbitals brings, so the crystal may be unstable against one.", "The values with spin–orbit coupling rest on a further run, with no atom moved. All the others leave it out. In our tests on six compounds, our DFT code and VASP differed by 0.01 eV per atom on average in the coupling's effect on the formation energy.", "The hull is built from a list of measured and predicted phases of these elements, in the same method. Most of those were relaxed by a learned potential and then loosely by DFT, which in a few left the potential's cell as it was.", "In our tests the cohesive energies of 22 transition metals missed by 0.4 eV per atom on average, and a compound carries its elements' errors in proportion.", "The states at the Fermi level are averaged over about 0.1 eV.", "A label such as Pt1 counts that element's sites, in the structure's order.", "The formation energy is relative to double hcp La, fcc Pt and tetragonal In.", "Our list of phases has no other structure of this formula, so none was compared."], "structure": {"cell": {"a": 4.623, "c": 20.426}, "sites": [["La", "2c", "1/3", "2/3", 0.25], ["Pt", "4f", "1/3", "2/3", 0.0909], ["Pt", "4f", "1/3", "2/3", 0.6773], ["In", "4e", 0, 0, 0.1362], ["In", "4f", "1/3", "2/3", 0.5419]], "relaxed_in": "r²SCAN", "before_relaxation": {"source": "a guess, made by putting other elements into another crystal's structure, and relaxing or resizing it with learned potentials", "space_group": "P6_3/mmc", "cell": {"a": 4.614, "c": 20.435}, "sites": [["La", "2c", "1/3", "2/3", 0.25], ["Pt", "4f", "1/3", "2/3", 0.0906], ["Pt", "4f", "1/3", "2/3", 0.6771], ["In", "4e", 0, 0, 0.1357], ["In", "4f", "1/3", "2/3", 0.5418]]}}, "values": {"formation_energy_eV_per_atom": -0.778, "energy_above_hull_meV_per_atom": 25, "cohesive_energy_eV_per_atom": 4.81, "band_gap_eV": 0.0, "states_at_fermi_level_per_eV_per_atom": 0.36, "unenhanced_sommerfeld_coefficient_mJ_per_K2_per_mol_of_atoms": 0.86, "density_g_per_cm3": 12.11, "volume_Å3_per_atom": 21.0, "magnetic_order": "none", "formation_energy_with_spin_orbit_eV_per_atom": -0.746, "band_gap_with_spin_orbit_eV": 0.0, "states_at_fermi_level_with_spin_orbit_per_eV_per_atom": 0.38, "dimensions_of_bonding": 3, "is_polar": false, "nearest_neighbours_Å": {"Pt–In": 2.71, "La–Pt": 3.05}, "neighbours": {"La": "8 Pt (6 at 3.05 and 2 at 3.25 Å) and 6 In at 3.54 Å", "Pt1": "7 In (1 at 2.71, 3 at 2.83 and 3 at 2.85 Å), 3 Pt at 3.20 Å and 1 La at 3.25 Å", "Pt2": "4 In (1 at 2.77 and 3 at 2.80 Å), 4 Pt (1 at 2.97 and 3 at 3.20 Å) and 3 La at 3.05 Å", "In1": "6 Pt (3 at 2.80 and 3 at 2.83 Å), 3 In at 3.29 Å and 3 La at 3.54 Å", "In2": "5 Pt (1 at 2.71, 1 at 2.77 and 3 at 2.85 Å) and 6 In (3 at 3.17 and 3 at 3.29 Å)"}, "lowest_mixture_of_other_formulas": [{"formula": "LaPt3In2", "space_group": "Pnma", "share_of_atoms": 0.667, "formation_energy_eV_per_atom": -0.899, "structure_is_by_analogy": true}, {"formula": "PtIn2", "space_group": "Fm-3m", "share_of_atoms": 0.333, "formation_energy_eV_per_atom": -0.608, "structure_is_from": "the Materials Project"}], "energy_above_that_mixture_meV_per_atom": 25}, "notes_on_the_results": {"notes": ["The relaxed crystal is itself among the listed phases, one built by analogy with a form of DyPt₄In₄.", "No lower state came from starting with parallel spins."]}, "run_times": {"relaxation_and_ground_state": ["The learned potential PET-MAD, first guess at the structure, which DFT may not use (18 atoms): 10 s on 4 vCPUs (Intel Xeon).", "Our DFT code, r²SCAN single point, 4 runs (18 atoms): from 18 s (128 k-points, light settings) to 30 s (128 k-points, spin-polarised, light settings) on 4 vCPUs (Intel Xeon), summing to 1.7 min.", "Our DFT code, r²SCAN single point (18 atoms, 363 k-points): 6 s on 16 vCPUs (AMD EPYC).", "Our DFT code, r²SCAN relaxation, 2 runs (18 atoms): 8 s (128 k-points, 4 steps) and 12 s (363 k-points, 5 steps) on 16 vCPUs (AMD EPYC).", "Our DFT code, r²SCAN single point with band energies (18 atoms, 162 k-points, bands at 78 k-points): 32 s on 16 vCPUs (Intel Xeon).", "Our DFT code, r²SCAN single point with density of states (18 atoms, 98 k-points, 784-point k-mesh for the density of states): 10 s on 16 vCPUs (AMD EPYC).", "Our DFT code, r²SCAN+SOC single point with density of states (18 atoms, 98 k-points, 784-point k-mesh for the density of states): 33 s on 16 vCPUs (AMD EPYC).", "Together these used 34 vCPU-minutes."]}}